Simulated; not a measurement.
{"material": "TiZn₃ on Si(110)", "family": "metallic compounds on silicon and germanium", "design": {"semiconductor": "Si", "face": "(110)", "contact": "TiZn3"}, "name": "TiZn₃ on Si(110)", "semiconductor": "Si", "semiconductor_face": "(110)", "contact": "TiZn3", "contact_structure": "relaxed from COD 1527931", "contact_space_group": "Pm-3m", "spin": "none, so any magnetic order is left out", "terminating_element": null, "segregated_element": null, "method": "Periodic cells of alternating semiconductor and contact, each with two interfaces and its own orientation of the contact, which takes the strain. The learned potential PET-MAD chose each cell's endings and arrangement. Our DFT code then relaxed all but the semiconductor's middle in r²SCAN (PAW, 480 eV). A barrier joins r²SCAN's Fermi level to the bulk's HSE06 band edges through the electrostatic potential in that middle, with spin–orbit coupling in the valence edge. It and the interface energy are means of the cell's two interfaces. The interface energy is against the bulk semiconductor and the strained contact, whose strain energy is the learned potential's, at the chemical potentials given, which are in the middle of any range that is left free, and against the pure element for any added atoms. That with no reservoir has each cell at the potentials that favour it least, of those that the two crystals allow. A relaxation has settled once its forces are under 0.12 eV/Å and the next step promises under 0.03 eV, or once they are under 0.35 eV/Å and two steps have gained under 0.03 eV.", "check_against_measurements": {"summary": "This method failed its comparison with measurements on such contacts. Against published barriers of 12 compound contacts on Si and Ge, half of them sputtered nitrides and most with one reading, it was 0.30 eV off (root mean square). The difference between two contacts was 0.36 eV off, which is worse than the 0.26 eV of predicting none, and had the right sign in only 7 of 18 pairs that differ by 0.2 eV or more. Three of the nitrides, including the worst miss, had an amorphous layer at the interface, which the calculation lacks, but it fails without them too. SiGe and interface energies are unchecked. So these values are this method's, and aren't known to be a real contact's.", "properties": {}}, "notes": ["every interface is clean and at 0 K; the search lets the outer 3 to 4 Å of each crystal mix, which for a reactive metal can take up most or all of the contact, as that may be only 11 Å thick", "the search is short and can miss the lowest arrangement, and the barriers have no image lowering or band bending", "the k-mesh is shifted to leave out the zone's centre, so states at a band's very edge aren't sampled; a negative barrier means that the Fermi level lies in the band, and its size is rough", "VASP supplied the band edges' small steps from the k-mesh to the true extrema, and the spin–orbit shift"], "electron_barrier_eV": 0.35, "hole_barrier_eV": 0.77, "hse06_band_gap_eV": 1.12, "interface_energy_J_per_m2": 0.37, "interface_energy_with_no_reservoir_J_per_m2": 0.65, "values_are": "means over the cells", "cells_without_a_result": 0, "barrier_standard_error_eV": 0.08, "barrier_standard_error_is": "from the 0.14 eV by which such a contact's cells usually scatter", "chemical_potentials_against_the_elements_eV": {"Si": 0.0, "Ti": -0.45, "Zn": -0.15}, "cells": [{"contact_face": "(110)", "contact_strains_percent": [-0.8, -0.8], "area_angstrom2": 41.8, "formula": "Si54Ti10Zn21", "electron_barrier_eV": 0.4, "hole_barrier_eV": 0.72, "interface_energy_J_per_m2": 0.24, "k_mesh": [4, 4, 1], "largest_force_eV_per_angstrom": 0.06, "relaxation_settled": true, "thickest_mixed_layer_angstrom": 1.3, "contact_atoms": 31, "contact_atoms_over_3.6_angstrom_from_the_semiconductors": 13, "structure_from_the_learned_potential": {"lattice_angstrom": [[3.846, 5.44, 0.0], [-3.846, 5.44, 0.0], [-1.94, 2.462, 36.054]], "species": ["Zn", "Zn", "Ti", "Ti", "Zn", "Si", "Zn", "Zn", "Ti", "Ti", "Si", "Si", "Si", "Si", "Si", "Si", "Si", "Si", "Si", "Si", "Si", "Si", "Si", "Si", "Si", "Si", "Si", "Si", "Si", "Si", "Si", "Si", "Si", "Si", "Si", "Si", "Si", "Si", "Si", "Si", "Si", "Si", "Si", "Si", "Si", "Si", "Si", "Si", "Si", "Si", "Si", "Si", "Si", "Si", "Si", "Si", "Si", "Si", "Si", "Si", "Si", "Ti", "Ti", "Si", "Si", "Zn", "Zn", "Zn", "Zn", "Ti", "Ti", "Zn", "Zn", "Zn", "Zn", "Zn", "Zn", "Ti", "Ti", "Zn", "Zn", "Zn", "Zn", "Zn", "Zn"], "cartesian_positions_angstrom": [[0.003, 2.776, -16.265], [0.021, 8.216, -16.265], [-3.753, 5.506, -16.086], [-0.078, 5.506, -16.087], [1.932, 4.162, -14.849], [-1.914, 6.798, -14.86], [1.932, 6.83, -14.794], [-1.913, 4.002, -14.756], [-0.128, 8.07, -13.536], [0.146, 2.629, -13.536], [-0.011, 10.871, -13.503], [0.032, 5.433, -13.503], [1.936, 8.046, -11.718], [-1.911, 8.137, -11.576], [-0.019, 4.136, -11.485], [0.047, 9.575, -11.484], [1.933, 6.823, -9.687], [-1.913, 6.835, -9.622], [0.002, 5.478, -9.584], [-3.83, 5.478, -9.584], [1.931, 8.155, -7.722], [1.93, 2.728, -7.685], [0.005, 4.078, -7.689], [0.011, 9.518, -7.688], [-1.919, 6.802, -5.767], [1.927, 6.803, -5.783], [-3.842, 5.443, -5.769], [0.002, 5.443, -5.769], [0.0, 9.519, -3.846], [0.0, 4.08, -3.846], [1.923, 2.72, -3.846], [-1.923, 2.72, -3.846], [-1.923, 6.8, -1.923], [1.923, 6.8, -1.923], [-3.846, 5.44, -1.923], [0.0, 5.44, -1.923], [0.0, 9.519, 0.0], [0.0, 4.08, 0.0], [-1.923, 8.159, 0.0], [-1.923, 2.72, 0.0], [-1.923, 6.8, 1.923], [1.923, 6.8, 1.923], [-3.846, 5.44, 1.923], [0.0, 5.44, 1.923], [0.0, 9.519, 3.846], [0.0, 4.08, 3.846], [-1.923, 8.159, 3.846], [-1.923, 2.72, 3.846], [-1.921, 6.794, 5.774], [1.914, 6.793, 5.774], [-3.851, 5.451, 5.74], [-0.005, 5.425, 5.796], [1.915, 2.743, 7.684], [-1.931, 2.742, 7.684], [-0.007, 9.534, 7.651], [-0.008, 4.093, 7.759], [-0.002, 0.104, 9.505], [-1.807, 6.873, 9.626], [1.809, 6.866, 9.623], [-0.007, 5.282, 9.797], [-0.014, 9.005, 10.712], [-2.025, 5.276, 11.615], [2.003, 5.273, 11.618], [1.953, 8.028, 11.737], [-1.978, 8.025, 11.741], [-0.011, 3.955, 12.965], [-0.01, 6.625, 12.972], [-0.01, 1.164, 13.077], [-0.009, 9.417, 13.224], [-1.953, 7.957, 14.363], [1.933, 7.957, 14.362], [-1.904, 5.246, 14.427], [1.89, 5.247, 14.429], [-0.01, 1.172, 15.778], [-0.01, 6.608, 15.745], [-0.009, 3.887, 15.738], [-0.009, 9.294, 15.812], [1.914, 5.246, 17.119], [-1.932, 5.246, 17.118], [1.918, 7.961, 17.149], [-1.934, 7.961, 17.149], [-0.009, 9.298, 18.53], [-0.009, 3.895, 18.443], [-0.009, 1.139, 18.51], [-0.009, 6.628, 18.53]]}, "structure_relaxed_in_r2scan": {"lattice_angstrom": [[3.846, 5.44, 0.0], [-3.846, 5.44, 0.0], [-1.94, 2.54, 35.99]], "species": ["Zn", "Zn", "Ti", "Ti", "Zn", "Si", "Zn", "Zn", "Ti", "Ti", "Si", "Si", "Si", "Si", "Si", "Si", "Si", "Si", "Si", "Si", "Si", "Si", "Si", "Si", "Si", "Si", "Si", "Si", "Si", "Si", "Si", "Si", "Si", "Si", "Si", "Si", "Si", "Si", "Si", "Si", "Si", "Si", "Si", "Si", "Si", "Si", "Si", "Si", "Si", "Si", "Si", "Si", "Si", "Si", "Si", "Si", "Si", "Si", "Si", "Si", "Si", "Ti", "Ti", "Si", "Si", "Zn", "Zn", "Zn", "Zn", "Ti", "Ti", "Zn", "Zn", "Zn", "Zn", "Zn", "Zn", "Ti", "Ti", "Zn", "Zn", "Zn", "Zn", "Zn", "Zn"], "cartesian_positions_angstrom": [[-0.012, 2.721, -16.207], [0.023, 8.161, -16.207], [-3.755, 5.453, -16.045], [-0.08, 5.452, -16.046], [1.929, 4.15, -14.813], [-1.917, 6.736, -14.806], [1.929, 6.802, -14.75], [-1.918, 3.97, -14.752], [-0.189, 8.065, -13.512], [0.2, 2.625, -13.513], [0.01, 10.888, -13.471], [-0.001, 5.449, -13.471], [1.928, 8.034, -11.757], [-1.918, 8.227, -11.54], [-0.06, 4.148, -11.472], [0.071, 9.588, -11.471], [1.927, 6.819, -9.71], [-1.92, 6.86, -9.621], [-0.014, 5.492, -9.573], [-3.826, 5.491, -9.569], [1.927, 8.155, -7.741], [1.924, 2.742, -7.686], [-0.004, 4.091, -7.69], [0.009, 9.527, -7.688], [-1.921, 6.812, -5.772], [1.928, 6.808, -5.791], [-3.839, 5.442, -5.767], [-0.001, 5.445, -5.766], [0.0, 9.519, -3.846], [0.0, 4.08, -3.846], [1.923, 2.72, -3.846], [-1.923, 2.72, -3.846], [-1.923, 6.8, -1.923], [1.923, 6.8, -1.923], [-3.846, 5.44, -1.923], [0.0, 5.44, -1.923], [0.0, 9.519, 0.0], [0.0, 4.08, 0.0], [-1.923, 8.159, 0.0], [-1.923, 2.72, 0.0], [-1.923, 6.8, 1.923], [1.923, 6.8, 1.923], [-3.846, 5.44, 1.923], [0.0, 5.44, 1.923], [0.0, 9.519, 3.846], [0.0, 4.08, 3.846], [-1.923, 8.159, 3.846], [-1.923, 2.72, 3.846], [-1.923, 6.795, 5.771], [1.917, 6.796, 5.772], [-3.85, 5.447, 5.742], [-0.002, 5.425, 5.801], [1.917, 2.747, 7.675], [-1.928, 2.747, 7.676], [-0.006, 9.543, 7.662], [-0.006, 4.091, 7.762], [-0.01, 0.127, 9.511], [-1.798, 6.875, 9.614], [1.778, 6.877, 9.614], [-0.01, 5.29, 9.809], [-0.009, 9.033, 10.715], [-2.034, 5.27, 11.608], [2.014, 5.269, 11.607], [1.963, 8.022, 11.709], [-1.984, 8.022, 11.707], [-0.01, 3.95, 12.976], [-0.011, 6.606, 12.978], [-0.011, 1.18, 13.038], [-0.011, 9.385, 13.21], [-1.943, 7.951, 14.332], [1.922, 7.951, 14.332], [-1.918, 5.237, 14.4], [1.896, 5.237, 14.399], [-0.011, 1.173, 15.748], [-0.011, 6.6, 15.725], [-0.011, 3.89, 15.724], [-0.011, 9.291, 15.807], [1.903, 5.24, 17.103], [-1.926, 5.24, 17.103], [1.909, 7.95, 17.122], [-1.931, 7.95, 17.122], [-0.011, 9.323, 18.496], [-0.011, 3.886, 18.416], [-0.011, 1.151, 18.49], [-0.011, 6.639, 18.502]]}}, {"contact_face": "(100)", "contact_strains_percent": [5.2, -0.8], "area_angstrom2": 62.8, "formula": "Si78Ti19Zn41", "electron_barrier_eV": 0.27, "hole_barrier_eV": 0.84, "interface_energy_J_per_m2": 0.22, "rough_electron_barriers_at_the_semiconductors_upper_and_lower_faces_from_the_field_in_its_middle_eV": [0.32, 0.22], "k_mesh": [6, 2, 1], "largest_force_eV_per_angstrom": 0.058, "relaxation_settled": true, "thickest_mixed_layer_angstrom": 0.4, "contact_atoms": 60, "contact_atoms_over_3.6_angstrom_from_the_semiconductors": 40, "structure_from_the_learned_potential": {"lattice_angstrom": [[0.0, 5.44, 0.0], [-11.539, 0.0, 0.0], [2.857, 2.648, 38.417]], "species": ["Zn", "Zn", "Zn", "Zn", "Zn", "Zn", "Zn", "Zn", "Zn", "Zn", "Ti", "Ti", "Zn", "Ti", "Ti", "Zn", "Si", "Si", "Si", "Si", "Si", "Si", "Ti", "Ti", "Si", "Si", "Si", "Si", "Si", "Si", "Si", "Si", "Si", "Si", "Si", "Si", "Si", "Si", "Si", "Si", "Si", "Si", "Si", "Si", "Si", "Si", "Si", "Si", "Si", "Si", "Si", "Si", "Si", "Si", "Si", "Si", "Si", "Si", "Si", "Si", "Si", "Si", "Si", "Si", "Si", "Si", "Si", "Si", "Si", "Si", "Si", "Si", "Si", "Si", "Si", "Si", "Si", "Si", "Si", "Si", "Si", "Si", "Si", "Si", "Si", "Si", "Si", "Si", "Si", "Si", "Ti", "Zn", "Si", "Si", "Si", "Si", "Si", "Si", "Ti", "Ti", "Zn", "Zn", "Ti", "Ti", "Zn", "Zn", "Zn", "Zn", "Zn", "Zn", "Zn", "Zn", "Zn", "Zn", "Ti", "Ti", "Ti", "Ti", "Zn", "Zn", "Zn", "Zn", "Zn", "Zn", "Zn", "Zn", "Zn", "Zn", "Zn", "Zn", "Ti", "Ti", "Ti", "Ti", "Zn", "Zn", "Zn", "Zn"], "cartesian_positions_angstrom": [[-1.911, 2.033, -15.465], [-7.68, 4.787, -15.467], [-1.886, 4.79, -15.447], [-7.654, 2.03, -15.445], [-4.863, 4.808, -15.439], [-4.835, 2.064, -15.441], [-10.629, 2.012, -15.44], [-10.6, 4.754, -15.44], [-3.306, 3.451, -13.732], [-9.075, 3.37, -13.727], [-9.161, 0.678, -13.52], [-3.394, 0.702, -13.52], [-0.508, 0.67, -13.488], [-0.478, 3.368, -13.479], [-6.248, 3.449, -13.478], [-6.277, 0.708, -13.478], [-7.9, 4.682, -11.815], [-2.13, 2.142, -11.815], [-10.662, 4.692, -11.825], [-4.898, 2.131, -11.82], [-10.307, 2.19, -11.819], [-4.528, 4.624, -11.816], [-1.908, 4.817, -11.456], [-7.683, 2.008, -11.452], [-5.698, 1.414, -9.642], [-11.468, 5.401, -9.643], [-7.723, 0.08, -9.618], [-1.952, 1.296, -9.616], [-9.67, 1.502, -9.596], [-3.899, 5.315, -9.594], [-1.91, 2.684, -7.698], [-7.679, 4.128, -7.701], [-5.771, 2.734, -7.697], [-0.002, 4.078, -7.698], [-9.61, 2.783, -7.663], [-3.839, 4.029, -7.664], [-1.917, 1.347, -5.763], [-9.613, 1.37, -5.772], [-5.768, 1.365, -5.775], [0.001, 0.0, -5.772], [-7.688, 0.019, -5.761], [-3.844, -0.003, -5.77], [0.0, 4.08, -3.846], [-7.693, 4.08, -3.846], [-3.846, 4.08, -3.846], [-9.616, 2.72, -3.846], [-5.77, 2.72, -3.846], [-1.923, 2.72, -3.846], [-9.616, 1.36, -1.923], [-5.77, 1.36, -1.923], [-1.923, 1.36, -1.923], [-7.693, 0.0, -1.923], [-3.846, 0.0, -1.923], [0.0, 0.0, -1.923], [-7.693, 4.08, 0.0], [-3.846, 4.08, 0.0], [0.0, 4.08, 0.0], [-5.77, 2.72, 0.0], [-1.923, 2.72, 0.0], [-9.616, 2.72, 0.0], [-5.77, 1.36, 1.923], [-1.923, 1.36, 1.923], [-9.616, 1.36, 1.923], [-3.846, 0.0, 1.923], [0.0, 0.0, 1.923], [-7.693, 0.0, 1.923], [-3.846, 4.08, 3.846], [0.0, 4.08, 3.846], [-7.693, 4.08, 3.846], [-1.923, 2.72, 3.846], [-9.616, 2.72, 3.846], [-5.77, 2.72, 3.846], [-1.923, 1.356, 5.777], [-9.626, 1.361, 5.766], [-5.771, 1.355, 5.765], [-0.014, -0.008, 5.784], [-7.696, 0.022, 5.751], [-3.843, -0.011, 5.778], [-9.619, 2.782, 7.644], [-3.85, 4.003, 7.666], [-5.791, 2.728, 7.675], [-7.691, 4.12, 7.674], [-0.021, 4.059, 7.712], [-1.923, 2.653, 7.746], [-9.658, 1.478, 9.555], [-3.942, 5.3, 9.584], [-5.735, 1.4, 9.609], [-7.735, 0.045, 9.602], [-11.448, 5.382, 9.657], [-1.955, 1.195, 9.647], [-7.698, 1.929, 11.45], [-1.984, 4.649, 11.774], [-10.618, 4.568, 11.765], [-10.339, 2.091, 11.794], [-4.573, 4.608, 11.787], [-4.913, 2.076, 11.803], [-7.948, 4.591, 11.785], [-2.098, 2.044, 11.819], [-0.48, 3.24, 13.471], [-6.259, 3.397, 13.476], [-6.325, 0.655, 13.5], [-0.531, 0.546, 13.495], [-9.214, 0.585, 13.515], [-3.441, 0.668, 13.553], [-9.09, 3.27, 13.738], [-3.381, 3.387, 13.805], [-1.9, 4.714, 15.44], [-10.633, 4.658, 15.443], [-7.683, 1.952, 15.456], [-4.91, 4.762, 15.458], [-10.647, 1.925, 15.46], [-7.716, 4.708, 15.467], [-4.891, 2.0, 15.471], [-1.919, 1.956, 15.47], [-0.514, 3.326, 17.345], [-9.175, 0.608, 17.325], [-6.294, 3.345, 17.346], [-3.401, 0.62, 17.318], [-0.512, 0.603, 17.349], [-9.174, 3.327, 17.314], [-6.292, 0.624, 17.355], [-3.402, 3.343, 17.308], [-1.961, 4.694, 19.213], [-10.611, 1.972, 19.218], [-7.731, 4.703, 19.217], [-4.842, 1.984, 19.212], [-10.612, 4.689, 19.217], [-7.733, 1.978, 19.216], [-4.84, 4.7, 19.214], [-1.958, 1.97, 19.213], [-0.52, 3.328, 21.105], [-9.171, 0.615, 21.094], [-6.288, 3.342, 21.103], [-3.401, 0.617, 21.09], [-0.52, 0.612, 21.118], [-9.168, 3.333, 21.086], [-6.288, 0.619, 21.116], [-3.399, 3.338, 21.082]]}, "structure_relaxed_in_r2scan": {"lattice_angstrom": [[0.0, 5.44, 0.0], [-11.539, 0.0, 0.0], [2.856, 2.665, 38.515]], "species": ["Zn", "Zn", "Zn", "Zn", "Zn", "Zn", "Zn", "Zn", "Zn", "Zn", "Ti", "Ti", "Zn", "Ti", "Ti", "Zn", "Si", "Si", "Si", "Si", "Si", "Si", "Ti", "Ti", "Si", "Si", "Si", "Si", "Si", "Si", "Si", "Si", "Si", "Si", "Si", "Si", "Si", "Si", "Si", "Si", "Si", "Si", "Si", "Si", "Si", "Si", "Si", "Si", "Si", "Si", "Si", "Si", "Si", "Si", "Si", "Si", "Si", "Si", "Si", "Si", "Si", "Si", "Si", "Si", "Si", "Si", "Si", "Si", "Si", "Si", "Si", "Si", "Si", "Si", "Si", "Si", "Si", "Si", "Si", "Si", "Si", "Si", "Si", "Si", "Si", "Si", "Si", "Si", "Si", "Si", "Ti", "Zn", "Si", "Si", "Si", "Si", "Si", "Si", "Ti", "Ti", "Zn", "Zn", "Ti", "Ti", "Zn", "Zn", "Zn", "Zn", "Zn", "Zn", "Zn", "Zn", "Zn", "Zn", "Ti", "Ti", "Ti", "Ti", "Zn", "Zn", "Zn", "Zn", "Zn", "Zn", "Zn", "Zn", "Zn", "Zn", "Zn", "Zn", "Ti", "Ti", "Ti", "Ti", "Zn", "Zn", "Zn", "Zn"], "cartesian_positions_angstrom": [[-1.872, 2.021, -15.505], [-7.64, 4.78, -15.506], [-1.85, 4.784, -15.494], [-7.618, 2.017, -15.496], [-4.841, 4.805, -15.479], [-4.807, 2.059, -15.477], [-10.609, 1.996, -15.478], [-10.574, 4.742, -15.475], [-3.284, 3.459, -13.811], [-9.052, 3.341, -13.81], [-9.118, 0.648, -13.535], [-3.352, 0.714, -13.535], [-0.478, 0.646, -13.562], [-0.472, 3.325, -13.474], [-6.242, 3.473, -13.475], [-6.248, 0.713, -13.56], [-7.994, 4.57, -11.779], [-2.226, 2.232, -11.779], [-10.652, 4.701, -11.856], [-4.882, 2.101, -11.854], [-10.243, 2.211, -11.825], [-4.471, 4.586, -11.823], [-1.9, 4.884, -11.494], [-7.67, 1.918, -11.494], [-5.707, 1.423, -9.646], [-11.477, 5.377, -9.646], [-7.744, 0.064, -9.624], [-1.975, 1.297, -9.624], [-9.706, 1.478, -9.589], [-3.936, 5.322, -9.586], [-1.911, 2.668, -7.699], [-7.682, 4.127, -7.702], [-5.778, 2.73, -7.7], [-0.006, 4.064, -7.701], [-9.609, 2.774, -7.667], [-3.84, 4.019, -7.668], [-1.922, 1.343, -5.758], [-9.614, 1.366, -5.773], [-5.772, 1.364, -5.775], [-0.003, -0.007, -5.778], [-7.691, 0.014, -5.762], [-3.845, -0.011, -5.776], [0.0, 4.08, -3.846], [-7.693, 4.08, -3.846], [-3.846, 4.08, -3.846], [-9.616, 2.72, -3.846], [-5.77, 2.72, -3.846], [-1.923, 2.72, -3.846], [-9.616, 1.36, -1.923], [-5.77, 1.36, -1.923], [-1.923, 1.36, -1.923], [-7.693, 0.0, -1.923], [-3.846, 0.0, -1.923], [0.0, 0.0, -1.923], [-7.693, 4.08, 0.0], [-3.846, 4.08, 0.0], [0.0, 4.08, 0.0], [-5.77, 2.72, 0.0], [-1.923, 2.72, 0.0], [-9.616, 2.72, 0.0], [-5.77, 1.36, 1.923], [-1.923, 1.36, 1.923], [-9.616, 1.36, 1.923], [-3.846, 0.0, 1.923], [0.0, 0.0, 1.923], [-7.693, 0.0, 1.923], [-3.846, 4.08, 3.846], [0.0, 4.08, 3.846], [-7.693, 4.08, 3.846], [-1.923, 2.72, 3.846], [-9.616, 2.72, 3.846], [-5.77, 2.72, 3.846], [-1.926, 1.347, 5.764], [-9.628, 1.359, 5.766], [-5.764, 1.358, 5.766], [-0.017, -0.016, 5.793], [-7.692, 0.026, 5.75], [-3.839, -0.017, 5.784], [-9.607, 2.783, 7.644], [-3.837, 4.007, 7.675], [-5.783, 2.741, 7.67], [-7.682, 4.132, 7.677], [-0.024, 4.041, 7.717], [-1.922, 2.628, 7.735], [-9.667, 1.47, 9.547], [-3.97, 5.314, 9.592], [-5.729, 1.439, 9.609], [-7.729, 0.041, 9.613], [-11.433, 5.376, 9.649], [-1.956, 1.19, 9.649], [-7.689, 1.903, 11.464], [-1.969, 4.644, 11.872], [-10.629, 4.616, 11.794], [-10.287, 2.133, 11.79], [-4.561, 4.652, 11.821], [-4.88, 2.102, 11.808], [-7.954, 4.556, 11.781], [-2.076, 2.055, 11.817], [-0.435, 3.237, 13.493], [-6.236, 3.411, 13.488], [-6.303, 0.663, 13.533], [-0.49, 0.565, 13.559], [-9.174, 0.598, 13.516], [-3.415, 0.708, 13.571], [-9.058, 3.283, 13.772], [-3.361, 3.406, 13.86], [-1.866, 4.729, 15.471], [-10.59, 4.673, 15.473], [-7.653, 1.96, 15.49], [-4.88, 4.779, 15.486], [-10.61, 1.939, 15.499], [-7.68, 4.721, 15.493], [-4.864, 2.004, 15.509], [-1.881, 1.965, 15.504], [-0.479, 3.344, 17.379], [-9.133, 0.614, 17.372], [-6.268, 3.361, 17.382], [-3.362, 0.626, 17.36], [-0.474, 0.619, 17.384], [-9.139, 3.337, 17.355], [-6.257, 0.635, 17.391], [-3.37, 3.351, 17.342], [-1.925, 4.706, 19.259], [-10.579, 1.98, 19.262], [-7.692, 4.709, 19.271], [-4.811, 1.992, 19.252], [-10.579, 4.696, 19.262], [-7.696, 1.986, 19.263], [-4.805, 4.709, 19.258], [-1.924, 1.986, 19.258], [-0.485, 3.34, 21.154], [-9.138, 0.628, 21.142], [-6.25, 3.347, 21.152], [-3.367, 0.628, 21.138], [-0.49, 0.622, 21.174], [-9.133, 3.345, 21.142], [-6.257, 0.626, 21.175], [-3.363, 3.349, 21.135]]}}, {"contact_face": "(110)", "contact_strains_percent": [-0.8, -0.8], "area_angstrom2": 62.8, "formula": "Si76Ti18Zn39", "electron_barrier_eV": 0.38, "hole_barrier_eV": 0.74, "interface_energy_J_per_m2": 0.66, "k_mesh": [4, 4, 1], "largest_force_eV_per_angstrom": 0.025, "relaxation_settled": true, "thickest_mixed_layer_angstrom": 1.3, "contact_atoms": 57, "contact_atoms_over_3.6_angstrom_from_the_semiconductors": 30, "structure_from_the_learned_potential": {"lattice_angstrom": [[3.846, 5.44, 0.0], [-7.693, 5.44, 0.0], [2.037, -1.71, 36.974]], "species": ["Ti", "Zn", "Ti", "Zn", "Ti", "Zn", "Zn", "Zn", "Zn", "Zn", "Zn", "Zn", "Zn", "Ti", "Ti", "Zn", "Ti", "Zn", "Si", "Si", "Si", "Ti", "Ti", "Si", "Si", "Si", "Si", "Si", "Si", "Si", "Si", "Si", "Si", "Si", "Si", "Si", "Si", "Si", "Si", "Si", "Si", "Si", "Si", "Si", "Si", "Si", "Si", "Si", "Si", "Si", "Si", "Si", "Si", "Si", "Si", "Si", "Si", "Si", "Si", "Si", "Si", "Si", "Si", "Si", "Si", "Si", "Si", "Si", "Si", "Si", "Si", "Si", "Si", "Si", "Si", "Si", "Si", "Si", "Si", "Si", "Si", "Si", "Si", "Si", "Si", "Si", "Si", "Si", "Si", "Si", "Si", "Ti", "Si", "Si", "Si", "Si", "Si", "Ti", "Ti", "Ti", "Zn", "Zn", "Zn", "Zn", "Zn", "Zn", "Zn", "Zn", "Zn", "Zn", "Zn", "Zn", "Ti", "Ti", "Ti", "Zn", "Zn", "Zn", "Zn", "Zn", "Zn", "Zn", "Zn", "Zn", "Ti", "Ti", "Ti", "Zn", "Zn", "Zn", "Zn", "Zn", "Zn"], "cartesian_positions_angstrom": [[-0.825, 4.895, -16.237], [-4.671, 7.615, -16.26], [0.452, 1.291, -16.203], [-3.402, 3.982, -16.229], [-2.117, 8.572, -16.153], [1.714, 5.853, -16.177], [-2.755, 6.269, -14.987], [-4.078, 9.922, -14.892], [1.125, 3.551, -14.878], [-1.421, 2.644, -14.792], [-0.198, 7.183, -14.712], [-5.409, 5.369, -14.704], [-0.879, 4.981, -13.579], [-4.546, 7.652, -13.538], [-3.405, 4.052, -13.514], [0.461, 1.387, -13.378], [1.735, 5.762, -13.352], [-2.034, 8.611, -13.177], [-2.728, 6.321, -12.326], [-3.903, 9.982, -12.132], [-1.684, 2.592, -12.018], [-5.304, 5.662, -11.757], [-0.178, 6.82, -11.621], [2.006, 2.865, -11.466], [0.104, 4.168, -11.472], [-3.852, 3.762, -11.076], [-3.834, 10.854, -9.821], [1.938, 6.848, -9.777], [-1.868, 6.847, -9.702], [-5.767, 6.851, -9.542], [-3.784, 5.48, -9.485], [0.024, 5.421, -9.48], [-3.818, 9.558, -7.796], [-1.937, 2.699, -7.761], [-1.923, 8.17, -7.736], [-5.738, 8.191, -7.641], [-3.851, 4.068, -7.632], [-0.007, 4.046, -7.615], [-1.93, 6.818, -5.788], [-5.761, 6.789, -5.752], [-1.911, 1.366, -5.798], [-3.836, 5.442, -5.741], [0.004, -0.009, -5.808], [-0.002, 5.463, -5.746], [-3.846, 4.08, -3.846], [-3.846, 9.519, -3.846], [0.0, 4.08, -3.846], [-1.923, 8.159, -3.846], [1.923, 2.72, -3.846], [-1.923, 2.72, -3.846], [-1.923, 6.8, -1.923], [-5.77, 6.8, -1.923], [-1.923, 1.36, -1.923], [-3.846, 5.44, -1.923], [0.0, 0.0, -1.923], [0.0, 5.44, -1.923], [-3.846, 4.08, 0.0], [-3.846, 9.519, 0.0], [0.0, 4.08, 0.0], [-1.923, 8.159, 0.0], [1.923, 2.72, 0.0], [-1.923, 2.72, 0.0], [-1.923, 6.8, 1.923], [-5.77, 6.8, 1.923], [-1.923, 1.36, 1.923], [-3.846, 5.44, 1.923], [0.0, 0.0, 1.923], [0.0, 5.44, 1.923], [-3.846, 4.08, 3.846], [-3.846, 9.519, 3.846], [0.0, 4.08, 3.846], [-1.923, 8.159, 3.846], [1.923, 2.72, 3.846], [-1.923, 2.72, 3.846], [-1.936, 6.816, 5.767], [-5.794, 6.738, 5.736], [-1.899, 1.37, 5.787], [-3.838, 5.434, 5.766], [-0.038, -0.052, 5.832], [0.013, 5.478, 5.734], [-1.999, 8.242, 7.642], [-3.822, 4.028, 7.652], [0.046, 4.075, 7.613], [-5.757, 8.113, 7.634], [-1.874, 2.719, 7.734], [-3.917, 9.596, 7.877], [0.039, 5.582, 9.406], [-1.962, 6.808, 9.477], [-5.825, 6.727, 9.563], [-3.819, 5.358, 9.585], [-1.998, 1.644, 9.828], [2.191, 4.11, 10.032], [-0.035, 0.608, 10.818], [-3.411, 3.52, 11.184], [-1.863, 8.244, 11.353], [-4.449, 7.534, 11.297], [-0.456, 4.44, 11.368], [-2.62, 5.865, 12.26], [-1.388, 2.35, 12.347], [-3.848, 9.574, 12.504], [-5.231, 5.123, 12.491], [-0.067, 6.738, 12.621], [1.293, 3.288, 12.596], [0.557, 1.016, 13.777], [-3.294, 3.665, 13.871], [1.892, 5.506, 13.898], [-1.98, 8.133, 13.947], [-4.547, 7.279, 13.919], [-0.734, 4.578, 13.97], [-2.647, 5.919, 15.209], [-1.344, 2.314, 15.237], [-3.919, 9.546, 15.274], [-5.239, 5.011, 15.224], [1.22, 3.207, 15.286], [-0.045, 6.843, 15.333], [1.862, 5.47, 16.653], [-3.28, 3.685, 16.631], [-4.569, 7.274, 16.641], [-0.71, 4.569, 16.649], [-1.994, 8.198, 16.652], [0.562, 0.932, 16.63], [-0.071, 6.841, 18.052], [-5.207, 5.02, 18.003], [1.205, 3.202, 18.014], [-2.634, 5.932, 17.98], [-3.928, 9.542, 18.028], [-1.361, 2.302, 17.997], [-0.707, 4.582, 19.359], [-1.993, 8.196, 19.377], [0.56, 0.929, 19.387], [-3.276, 3.668, 19.398], [-4.555, 7.273, 19.382], [1.848, 5.48, 19.414]]}, "structure_relaxed_in_r2scan": {"lattice_angstrom": [[3.846, 5.44, 0.0], [-7.693, 5.44, 0.0], [1.988, -1.715, 36.972]], "species": ["Ti", "Zn", "Ti", "Zn", "Ti", "Zn", "Zn", "Zn", "Zn", "Zn", "Zn", "Zn", "Zn", "Ti", "Ti", "Zn", "Ti", "Zn", "Si", "Si", "Si", "Ti", "Ti", "Si", "Si", "Si", "Si", "Si", "Si", "Si", "Si", "Si", "Si", "Si", "Si", "Si", "Si", "Si", "Si", "Si", "Si", "Si", "Si", "Si", "Si", "Si", "Si", "Si", "Si", "Si", "Si", "Si", "Si", "Si", "Si", "Si", "Si", "Si", "Si", "Si", "Si", "Si", "Si", "Si", "Si", "Si", "Si", "Si", "Si", "Si", "Si", "Si", "Si", "Si", "Si", "Si", "Si", "Si", "Si", "Si", "Si", "Si", "Si", "Si", "Si", "Si", "Si", "Si", "Si", "Si", "Si", "Ti", "Si", "Si", "Si", "Si", "Si", "Ti", "Ti", "Ti", "Zn", "Zn", "Zn", "Zn", "Zn", "Zn", "Zn", "Zn", "Zn", "Zn", "Zn", "Zn", "Ti", "Ti", "Ti", "Zn", "Zn", "Zn", "Zn", "Zn", "Zn", "Zn", "Zn", "Zn", "Ti", "Ti", "Ti", "Zn", "Zn", "Zn", "Zn", "Zn", "Zn"], "cartesian_positions_angstrom": [[-0.787, 4.922, -16.215], [-4.635, 7.629, -16.247], [0.479, 1.308, -16.2], [-3.357, 4.004, -16.181], [-2.071, 8.572, -16.149], [1.759, 5.864, -16.177], [-2.738, 6.278, -14.934], [-4.04, 9.926, -14.891], [1.137, 3.559, -14.861], [-1.423, 2.67, -14.778], [-0.164, 7.183, -14.697], [-5.375, 5.369, -14.694], [-0.874, 4.985, -13.52], [-4.535, 7.677, -13.514], [-3.403, 4.055, -13.404], [0.471, 1.377, -13.369], [1.773, 5.762, -13.376], [-2.021, 8.604, -13.221], [-2.694, 6.363, -12.306], [-3.87, 9.945, -12.153], [-1.614, 2.591, -12.114], [-5.266, 5.651, -11.746], [-0.14, 6.867, -11.619], [2.032, 2.834, -11.446], [0.153, 4.145, -11.449], [-3.876, 3.735, -10.954], [-3.881, 10.815, -9.83], [1.911, 6.853, -9.803], [-1.89, 6.86, -9.728], [-5.823, 6.823, -9.515], [-3.819, 5.516, -9.426], [-0.012, 5.416, -9.48], [-3.846, 9.56, -7.788], [-1.947, 2.676, -7.763], [-1.949, 8.171, -7.754], [-5.765, 8.194, -7.635], [-3.859, 4.054, -7.62], [-0.035, 4.047, -7.61], [-1.942, 6.823, -5.8], [-5.773, 6.787, -5.753], [-1.92, 1.362, -5.793], [-3.845, 5.437, -5.739], [-0.008, -0.012, -5.802], [-0.016, 5.464, -5.745], [-3.846, 4.08, -3.846], [-3.846, 9.519, -3.846], [0.0, 4.08, -3.846], [-1.923, 8.159, -3.846], [1.923, 2.72, -3.846], [-1.923, 2.72, -3.846], [-1.923, 6.8, -1.923], [-5.77, 6.8, -1.923], [-1.923, 1.36, -1.923], [-3.846, 5.44, -1.923], [0.0, 0.0, -1.923], [0.0, 5.44, -1.923], [-3.846, 4.08, 0.0], [-3.846, 9.519, 0.0], [0.0, 4.08, 0.0], [-1.923, 8.159, 0.0], [1.923, 2.72, 0.0], [-1.923, 2.72, 0.0], [-1.923, 6.8, 1.923], [-5.77, 6.8, 1.923], [-1.923, 1.36, 1.923], [-3.846, 5.44, 1.923], [0.0, 0.0, 1.923], [0.0, 5.44, 1.923], [-3.846, 4.08, 3.846], [-3.846, 9.519, 3.846], [0.0, 4.08, 3.846], [-1.923, 8.159, 3.846], [1.923, 2.72, 3.846], [-1.923, 2.72, 3.846], [-1.939, 6.821, 5.782], [-5.804, 6.727, 5.726], [-1.894, 1.365, 5.781], [-3.843, 5.43, 5.762], [-0.039, -0.069, 5.832], [0.011, 5.482, 5.729], [-2.005, 8.24, 7.674], [-3.815, 4.03, 7.653], [0.057, 4.076, 7.593], [-5.75, 8.116, 7.601], [-1.863, 2.717, 7.724], [-3.929, 9.596, 7.88], [0.083, 5.615, 9.356], [-1.926, 6.787, 9.51], [-5.789, 6.724, 9.537], [-3.798, 5.343, 9.596], [-1.934, 1.674, 9.84], [2.136, 4.183, 10.045], [0.016, 0.609, 10.797], [-3.387, 3.516, 11.196], [-1.858, 8.299, 11.35], [-4.458, 7.565, 11.275], [-0.434, 4.522, 11.368], [-2.602, 5.897, 12.196], [-1.366, 2.39, 12.343], [-3.846, 9.574, 12.484], [-5.218, 5.116, 12.521], [-0.056, 6.768, 12.636], [1.278, 3.309, 12.594], [0.554, 1.025, 13.783], [-3.28, 3.684, 13.869], [1.904, 5.533, 13.9], [-1.974, 8.161, 13.95], [-4.553, 7.285, 13.9], [-0.743, 4.603, 13.967], [-2.638, 5.943, 15.199], [-1.33, 2.323, 15.237], [-3.905, 9.559, 15.278], [-5.222, 5.026, 15.242], [1.228, 3.231, 15.279], [-0.038, 6.857, 15.341], [1.866, 5.487, 16.653], [-3.267, 3.693, 16.631], [-4.564, 7.292, 16.629], [-0.706, 4.571, 16.648], [-1.997, 8.206, 16.638], [0.566, 0.952, 16.633], [-0.072, 6.845, 18.049], [-5.207, 5.038, 18.007], [1.206, 3.217, 18.018], [-2.639, 5.942, 17.972], [-3.92, 9.563, 18.029], [-1.361, 2.317, 18.016], [-0.713, 4.584, 19.372], [-1.994, 8.198, 19.376], [0.557, 0.946, 19.391], [-3.283, 3.674, 19.414], [-4.562, 7.293, 19.39], [1.844, 5.489, 19.426]]}}], "notes_on_the_results": {"notes": ["the search could add or remove atoms at the chemical potentials given, as if from a reservoir, and the interface energy includes what that gained; had the two crystals been their only source, with pure elements left over, the same cells would give 0.65 J/m², or less if those elements reacted in turn"]}, "run_times": ["structure search with the learned potential PET-MAD, 3 runs (85 to 138 atoms): 515 to 1,067 s each on 16 vCPUs (AMD EPYC, Intel Xeon).", "r²SCAN relaxation in our DFT code, 3 runs (85 to 138 atoms): 44 to 371 s each on 16 vCPUs (AMD EPYC, Intel Xeon).", "r²SCAN single point in our DFT code (85 atoms): 236 s on 16 vCPUs (AMD EPYC).", "r²SCAN single point in our DFT code, 2 runs (133 to 138 atoms): 93 to 102 s each on 16 vCPUs (AMD EPYC)."]}